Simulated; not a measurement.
{"formula": "NiSnCl6", "space_group": "P-31c", "property": "effective masses", "method": {"name": "r²SCAN+U+rVV10 without spin–orbit coupling or phonons, as the bare bands' conductivity masses, averaged over each edge's carriers at 300 K", "program": "The DFT code and BoltzTraP2 26.3.1"}, "notes": ["A carrier's mass is the harmonic mean over directions.", "The distance to the next band is the least at one k-point, among the states within 0.1 eV of the edge.", "Spin–orbit coupling splits a degenerate valence top, and can make the holes' density-of-states mass lighter.", "The moments are held in their order, which a real crystal may have lost at 300 K. Another order, even of nearly the same energy, can halve or double a heavy mass.", "Values are capped at 50 mₑ. A heavier mass is only rough, and the interpolation's noise can make it far too light.", "These masses can depend strongly on the U, and with the same U two codes differed by a quarter in one of our tests. Real carriers in such a crystal may hop as small polarons, which are left out.", "The remaining notes are on the crystal's structure and ground state.", "In our tests on five chlorides and bromides, the gap in r²SCAN with a U was up to 1.5 eV too narrow.", "r²SCAN+U+rVV10 can choose the wrong magnetic order, or give one to a crystal that really has none."], "caution": "Some of these results are doubtful; see the notes after them.", "structure": {"cell": {"a": 6.148, "c": 11.67}, "sites": [["Ni", "2a", 0, 0, 0.25], ["Sn", "2c", "1/3", "2/3", 0.25], ["Cl", "12i", 0.0158, 0.3285, 0.1312]], "relaxed_in": "r²SCAN+U+rVV10 (U = 2.4 eV on Ni)", "starting_structure": "a calculated one, made by putting other elements into a structure from the Materials Project or the Crystallography Open Database and relaxing it with the learned potential PET-OMat"}, "values": {"electron_mass_mₑ": 2.0, "electron_masses_by_direction_mₑ": {"in the ab plane": 2.2, "along c": 1.6}, "electron_density_of_states_mass_mₑ": 1.5, "effective_density_of_conduction_states_at_300_K_per_cm3": 4.8e+19, "conduction_bottom_at": "Γ", "distance_to_the_next_conduction_band_of_its_spin_eV": 0.14, "hole_mass_mₑ": 7.7, "hole_masses_by_direction_mₑ": {"in the ab plane": 5.3, "along c": "over 50"}, "hole_density_of_states_mass_mₑ": 14, "effective_density_of_valence_states_at_300_K_per_cm3": 1.3e+21, "valence_top_at": "Γ", "distance_to_the_next_valence_band_of_its_spin_eV": 0.0}, "ground_state": {"method": "r²SCAN+U+rVV10", "program": "dft", "energy_above_hull_meV_per_atom": 0, "magnetic_order": "antiferromagnetic"}, "notes_on_the_results": {"notes": ["Holes, whose edge lies at Γ: 5.29 mₑ in the ab plane and 83 along c, with a harmonic mean of 7.70. Their density-of-states mass, with all bands and valleys, is 13.6 mₑ. Two bands of one spin meet at the edge, to within 5 meV."], "on_the_method": {"known_error": "We have no test on magnets or on bands as narrow as its holes', whose masses depend strongly on the functional and the U, and whose real carriers often hop as small polarons."}}, "run_times": {"this_property": ["r²SCAN+U+rVV10 single point with band energies, 6 runs (16 atoms, 144 k-points, spin-polarised): from 14 s (bands at 28 k-points) to 2.7 min (bands at 320 k-points) on 16 vCPUs, summing to 6.5 min.", "BoltzTraP2, band interpolation and Boltzmann transport (16 atoms, 26 bands, 116 irreducible k-points): 6 s on 4 vCPUs (AMD EPYC).", "Together these used 1.7 vCPU-hours."]}}